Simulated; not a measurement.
{"formula": "CaSc2PaS6", "space_group": "R3", "property": "electric field gradients and quadrupole couplings", "method": {"name": "r²SCAN", "program": "dft", "known_error": "In our tests on 74 crystals, none a known magnet or with a U, 83 quadrupole couplings lay typically 10% from the measured ones, but small ones can be far off, and in four salts with nearly degenerate d orbitals Fe's Mössbauer splittings were mostly 1.6 to 3 times too large."}, "notes": ["The gradients are for atoms at rest. Vzz is the tensor's principal value of largest size. A coupling is the size of eQVzz/h, for the isotope's tabulated quadrupole moment Q (Stone, IAEA, INDC(NDS)-0833, 2021). A site's number counts its element's sites in the structure's order.", "Spin–orbit coupling is left out, which can move the gradients at and beside Pa. In our tests it moved some heavy elements' by next to nothing, and Bi's in Bi₂Se₃ by over half.", "The gradients are those of the magnetic state, whose order, uneven filling of the orbitals or slight distortion can give a site a gradient or an asymmetry that the structure's symmetry forbids. Where it makes a site's atoms differ, the largest is given. An NQR line leaves out the hyperfine field of that order, which would split it.", "The remaining notes are on the crystal's structure and ground state.", "Few compounds of Pa have been made, so a missing competing phase is likelier than usual.", "A partly filled 5f shell has several states in r²SCAN, and a calculation can end in one that is up to 0.1 eV per atom above the lowest, with another gap and another ranking of the magnetic orders.", "r²SCAN puts the filled 5f levels of protactinium too high and the empty ones too low, so the real gap may be much wider than r²SCAN's.", "With spin–orbit coupling a gap in r²SCAN is usually too narrow, so it needn't be nearer the real one than the gap without.", "r²SCAN can choose the wrong magnetic order, or give one to a crystal that really has none."], "caution": "The crystal's structure or ground state is in some doubt; see the notes after the results.", "structure": {"cell": {"a": 6.768, "c": 17.834}, "sites": [["Ca", "3a", 0, 0, 0], ["Sc", "3a", 0, 0, 0.2049], ["Sc", "3a", 0, 0, 0.7081], ["Pa", "3a", 0, 0, 0.5075], ["S", "9b", 0.0453, 0.3476, 0.7799], ["S", "9b", 0.0613, 0.7123, 0.279]], "relaxed_in": "r²SCAN", "starting_structure": "a calculated one from the Alexandria database"}, "values": {"sites": {"Ca": {"Vzz_1e21_V_per_m2": 1.1, "asymmetry": 0.0, "isotope": "43Ca", "quadrupole_coupling_size_MHz": 1.09, "highest_NQR_line_MHz": 0.233}, "Sc1": {"Vzz_1e21_V_per_m2": -0.076, "asymmetry": 0.0, "Vzz_axis": "along c", "isotope": "45Sc", "quadrupole_coupling_size_MHz": 0.406, "highest_NQR_line_MHz": 0.087}, "Sc2": {"Vzz_1e21_V_per_m2": -0.24, "asymmetry": 0.0, "Vzz_axis": "along c", "isotope": "45Sc", "quadrupole_coupling_size_MHz": 1.3, "highest_NQR_line_MHz": 0.278}, "Pa": {"Vzz_1e21_V_per_m2": null}, "S1": {"Vzz_1e21_V_per_m2": 2.33, "asymmetry": 0.69, "isotope": "33S", "quadrupole_coupling_size_MHz": 3.92, "highest_NQR_line_MHz": 2.11}, "S2": {"Vzz_1e21_V_per_m2": 2.35, "asymmetry": 0.65, "isotope": "33S", "quadrupole_coupling_size_MHz": 3.95, "highest_NQR_line_MHz": 2.11}}}, "ground_state": {"method": "r²SCAN", "program": "dft", "energy_above_hull_meV_per_atom": 60, "magnetic_order": "ferromagnetic"}, "notes_on_the_results": {"notes": ["In 10²¹ V/m², Vzz comes out as +7.12 (asymmetry 0.00) at Pa. That isn't given as a value, since the f shell may be partly filled, and this calculation can't be relied on for which of its orbitals are filled.", "The remaining notes are on the crystal's structure and ground state.", "The ground state's moments on protactinium are the spins alone, without the orbital moments that spin–orbit coupling brings. The real moments on protactinium, and their order, may be quite different, or they may vanish."]}, "run_times": {"this_property": ["r²SCAN single point with electric field gradients (10 atoms, 196 k-points, spin-polarised): 38 s on 16 vCPUs (Intel Xeon)."]}}